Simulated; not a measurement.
{"formula": "CaPdSn", "space_group": "Pnma", "property": "pair of antisites", "of": {"defect": "Pd and Sn on each other's sites", "charge": 0}, "method": {"name": "r²SCAN supercell, relaxed in a fixed cell", "program": "dft", "known_error": "It wasn't checked against measurement; in our tests larger cells changed it by up to 0.52 eV, and may change it by more where the two atoms aren't neighbours or leave their sites."}, "notes": ["Two nearby atoms of unlike elements, from among Ca, Pd and Sn, were exchanged in a supercell of 48 atoms that repeats every 10.8 Å, and all atoms were relaxed in the fixed cell.", "The values leave out spin–orbit coupling."], "caution": "The crystal's structure or ground state is in some doubt; see the notes after the results.", "values": {"energy_to_exchange_two_nearby_atoms_eV": 1.43}, "structure": {"cell": {"a": 7.36, "b": 4.637, "c": 7.967}, "sites": [["Ca", "4c", 0.0192, 0.25, 0.1884], ["Pd", "4c", 0.2933, 0.25, 0.8961], ["Sn", "4c", 0.1699, 0.25, 0.575]], "relaxed_in": "r²SCAN", "starting_structure": "a calculated one from the Materials Project"}, "ground_state": {"method": "r²SCAN", "program": "dft", "energy_above_hull_meV_per_atom": 0, "magnetic_order": "none"}, "notes_on_the_results": {"notes": ["The cheapest pair that stays exchanged is Pd–Sn (2.73 Å), whose exchange takes 1.43 eV.", "The mean distance to the atoms that were nearest to each site goes from 2.74 to 2.85 Å with Sn on Pd's site (3 Sn and 1 Pd, which end at 2.63 to 2.94 Å) and from 2.74 to 2.80 Å with Pd on Sn's site (1 Sn and 3 Pd, which end at 2.63 to 2.98 Å).", "A learned potential (PET-OMat) gave DFT its first guesses, and found no other low minimum by pushing the atoms around this pair, leaving aside any in which it goes back. Also relaxed: Pd–Sn (2.72 Å), at the same energy; Pd–Sn (2.78 Å), 0.50 eV higher; Ca–Sn (3.32 Å), 1.04 eV higher; Ca–Sn (3.30 Å), 1.06 eV higher; Ca–Sn (3.27 Å), 1.26 eV higher; Ca–Sn (3.38 Å), 1.32 eV higher; Ca–Pd (3.70 Å), 2.67 eV higher. Part of that comparison is only on the relaxation's coarser k-points. Ca–Pd (3.17 Å), Ca–Pd (3.08 Å) and Ca–Pd (3.33 Å) don't count, since on relaxing one of the two atoms goes back to its own site.", "The remaining notes are on the crystal's structure and ground state.", "Learned potentials relaxed some other structures of this formula and put them higher, and DFT didn't calculate them, so one may still be lower."]}, "run_times": {"this_property": ["The learned potential PET-OMat, relaxations of a supercell with an antisite pair, 2 runs (48 atoms): 35 s (1 defect position) and 39 s (10 defect positions) on 16 vCPUs.", "r²SCAN relaxation in a fixed cell, 13 runs (48 atoms, 16 k-points): from 39 s (4 steps) to 6.5 min (14 steps) on 16 vCPUs, summing to 26 min.", "r²SCAN single point, 25 runs (48 atoms): from 51 s (16 k-points, spin-polarised) to 4.3 min (128 k-points) on 16 vCPUs (Intel Xeon), summing to 50 min.", "r²SCAN single point, 2 runs (12 atoms): 12 s (64 k-points) and 37 s (512 k-points) on 4 vCPUs (Intel Xeon).", "Together these used 21 vCPU-hours.", "Its runs, timed or not, include those on the perfect crystal."]}}